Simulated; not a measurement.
{"formula": "MoMnIr2", "space_group": "P4/mmm", "property": "magnetocrystalline anisotropy and orbital moments", "method": {"name": "r²SCAN with spin–orbit coupling, in the projected form, by second variation, summed by tetrahedra", "program": "dft", "known_error": "On 20 ferromagnetic metals in our tests, given their measured structures and orders, it had the measured easy direction for 16 and the anisotropy constant within a factor of two for 10, but another order can reverse its sign. r²SCAN has no unique form for spins that can tilt. On 60 random magnets with small cells, in the DFT code but with smearing, older PAW data and coarser k-meshes, the spin–orbit part in its multicollinear form, which we trust less, differed from the projected form's by a median of 21%, and had the other sign for 6. In the projected form, second variation came within 10% of self-consistent runs for 56 of the 58 of those that had both."}, "notes": ["With so heavy an element, second variation can be a third off a self-consistent result.", "The anisotropy is for 0 K, and includes the dipolar energy. We haven't tested the orbital moments against measurements.", "The remaining notes are on the crystal's structure and ground state.", "r²SCAN can give a metal moments that are too large, or that the real one lacks, and can choose the wrong order."], "structure": {"cell": {"a": 3.863, "c": 3.78}, "sites": [["Mo", "1a", 0, 0, 0], ["Mn", "1c", 0.5, 0.5, 0], ["Ir", "2e", 0, 0.5, 0.5]], "relaxed_in": "r²SCAN", "starting_structure": "a calculated one from the Alexandria database"}, "values": {"anisotropy_constant_MJ_per_m3": -2.84, "anisotropy_energy_meV_per_magnetic_atom": -1.0, "easy_plane_at_right_angles_to": "c", "direction_is_clear_of_the_k_point_error": true, "field_that_turns_it_out_of_the_plane_T": 24, "spin_magnetisation_T": 0.29, "orbital_moments_μB": {"spins along c": {"Mo": 0.026, "Mn": 0.044, "Ir": 0.041}, "spins along [110]": {"Mo": 0.013, "Mn": 0.061, "Ir": 0.052}}}, "ground_state": {"method": "r²SCAN", "program": "dft", "energy_above_hull_meV_per_atom": 128, "magnetic_order": "ferrimagnetic"}, "notes_on_the_results": {"notes": ["Spin–orbit coupling is added to the collinear state by second variation. In r²SCAN the spin moments within atomic spheres are Mo −0.92, Mn 2.97, Ir −0.21 μB. The magnetic atoms are taken to be those of Mn.", "The spins lie in the plane at right angles to c. Along c they cost 1.00 meV per magnetic atom more, so K = −2.84 MJ/m³, to within about 0.17 from the k-points and how they are summed.", "In meV per magnetic atom, the energy along [110] less that along c is made of −1.10 from spin–orbit coupling in second variation with smearing, +0.06 from removing the smearing and +0.04 from the dipolar fields between the atoms (without a sample's shape). Half the change in each element's spin–orbit energy is Mo +0.10, Mn +0.02, Ir −1.66. That splits what two elements cause together equally between them, and would add up to the first part if second order were exact. Here the shares add up to −1.54, which is far from it, so they are at best a rough guide to which element causes the anisotropy.", "Orbital moments are means over a site's atoms, projected on orthogonalised (Löwdin) atomic orbitals, in second variation, and positive where parallel to the atom's spin.", "As a magnet it has no easy axis, and so no magnetic hardness.", "The dipolar part is summed over the spin density of the run without spin–orbit coupling. It leaves out each atom's field on itself, taking an atom to be all the points that lie nearest to it.", "In its projected form, r²SCAN sees the spin density only along the direction that is being tested, so a tilt of the spins away from that direction has no exchange field.", "The finest k-mesh has 18,522 points. The directions' energies are summed on it by tetrahedra, which have no smearing but converge more slowly with the k-mesh. The density, the spin and orbital moments and the elements' shares have a Gaussian smearing of 0.1 eV. The PAW data and the cutoff, of 627 eV, are the defaults of the DFT code."]}, "run_times": {"this_property": ["r²SCAN single point (4 atoms, 686 k-points, spin-polarised): 22 s on 4 vCPUs (Intel Xeon).", "NumPy and SciPy, dipolar sum over the spin density: 2 s on 4 vCPUs (Intel Xeon).", "r²SCAN single point with force-theorem magnetic anisotropy, continued from the converged state, 2 runs (4 atoms, 686 k-points, spin-polarised): 2.8 min (5,488-point k-mesh for the non-self-consistent bands) and 5.6 min (18,522-point k-mesh for the non-self-consistent bands) on 4 vCPUs (Intel Xeon).", "Together these used 35 vCPU-minutes."]}}